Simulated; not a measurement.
{"formula": "KNaUF6", "space_group": "P-3", "property": "orbital make-up of the electronic states", "method": {"name": "r²SCAN+U (U = 1 eV on uranium), with Löwdin's projections of the states", "program": "dft", "known_error": "We haven't tested it with a U on an f shell, and without a U another choice of orbitals often changes a share by 10 to 60% of itself, and typically moves a centre by 0.1 eV, or by 0.3 for an early metal's d and 0.7 for a metal's p."}, "notes": ["The DFT code projects the states on free atoms' orbitals, made orthogonal by Löwdin's method, and our own script averages over energy, so counts and shares are approximate.", "A shell's centre is the mean energy of the middle 80% of its filled states, over all its element's atoms, and its marks are the means around their 10% and 90% points. Its count includes its share of the bonds, so a formally empty shell has one too.", "What a shell has below the lowest energy that is counted, as in the 2s bands of N, O and F, is left out, so its count can be short.", "Energies are from the valence-band top, and states are counted down to −12 eV, or −17 for K 3p. A shell may have gaps between its marks, so its centre is a mean and needn't be a level. Weight in a distant band can pull a mark far out, and the centre too.", "The U lowers the filled states of the shell that it acts on and raises the empty ones, so these figures depend on its size.", "In reality the 5f states of U are much changed by spin–orbit coupling and by correlation, which are left out, so their figures are only a rough guide.", "The shares of the highest filled and the lowest empty state are means over any states that are degenerate with them. Those within 0.3 eV can differ, since a flatter band nearby can outweigh that state.", "The rest of the states lies in shells that aren't named, such as most elements' outer s, or in no orbital, as between the atoms. Most metals' empty p shells aren't projected on, so their neighbours' counts and shares take in part of that weight.", "The d shell of U is wide enough to take in part of the neighbours' states, so its weight in the filled states can be too high.", "The remaining notes are on the crystal's structure and ground state.", "The ground state's moments on uranium are the spins alone, without the orbital moments that spin–orbit coupling brings. The real moments on uranium, and their order, may be quite different, or they may vanish.", "In our tests on UO₂, CeO₂ and CeF₃, the gap in r²SCAN+U was about 1 to 3 eV too narrow (against the measured gaps in Chen and Kaltsoyannis, J. Phys. Chem. C 126, 11426, 2022; Lukens et al., Chemical Science, 2023; and Itoh et al., Journal of Luminescence, 2009).", "With spin–orbit coupling a gap in r²SCAN+U is usually too narrow, so it needn't be nearer the real one than the gap without.", "r²SCAN+U can choose the wrong magnetic order, or give one to a crystal that really has none."], "caution": "The crystal's structure or ground state is in some doubt; see the notes after the results.", "values": {"filled_shells": {"K 3p": {"electrons_per_atom": 6.0, "centre_eV": -12.04, "lower_mark_eV": -12.1, "upper_mark_eV": -12.0}, "U 6d": {"electrons_per_atom": 1.1, "centre_eV": -5.46, "lower_mark_eV": -6.0, "upper_mark_eV": -4.4}, "U 5f": {"electrons_per_atom": 2.5, "centre_eV": -0.97, "lower_mark_eV": -4.7, "upper_mark_eV": 0.0}, "F 2p": {"electrons_per_atom": 5.6, "centre_eV": -4.3, "lower_mark_eV": -5.7, "upper_mark_eV": -3.4}}, "shares_within_0.3_eV_of_the_valence_band_top_percent": {"U 5f": 92, "F 2p": 7, "the rest": 1}, "shares_within_0.3_eV_of_the_conduction_band_bottom_percent": {"U 5f": 92, "F 2p": 5, "U 6d": 1, "the rest": 1}, "shares_of_the_highest_filled_state_percent": {"U 5f": 91, "F 2p": 8, "the rest": 1}, "shares_of_the_lowest_empty_state_percent": {"U 5f": 92, "F 2p": 5, "U 6d": 1, "the rest": 1}}, "structure": {"cell": {"a": 6.225, "c": 7.77}, "sites": [["K", "2d", "1/3", "2/3", 0.1103], ["Na", "2c", 0, 0, 0.2736], ["U", "2d", "1/3", "2/3", 0.621], ["F", "6g", 0.0799, 0.39, 0.4027], ["F", "6g", 0.1097, 0.3849, 0.8212]], "relaxed_in": "r²SCAN+U (U = 1 eV on uranium)", "starting_structure": "a guess, made by putting other elements into another crystal's structure, and relaxing or resizing it with learned potentials"}, "ground_state": {"method": "r²SCAN+U", "program": "dft", "energy_above_hull_meV_per_atom": 0, "magnetic_order": "antiferromagnetic", "kind_of_order_is_decided_in_this_method": false}, "notes_on_the_results": {"notes": ["The highest energy at which K 3p holds most of the states is −11.94 eV, and the next band begins 5.85 eV above that.", "The remaining notes are on the crystal's structure and ground state.", "The magnetic order is undecided, since the lowest states are too close to rank with confidence.", "The gap depends on the order: in r²SCAN+U and on the same k-points, another state, with a net moment of 2.0 μB per formula unit, has a gap that is 0.14 eV narrower.", "The electrons with a U may settle in several states, and this is the lowest that a search found in this cell."]}, "run_times": {"this_property": ["r²SCAN+U single point with density of states (18 atoms, 100 k-points, 847-point k-mesh for the density of states, spin-polarised): 2.9 min on 16 vCPUs (Intel Xeon)."]}}